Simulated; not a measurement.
{"formula": "Na3CeV2Se6", "space_group": "C2/m", "property": "band gap", "method": {"name": "HSE06, without phonons or spin–orbit coupling", "program": "dft", "known_error": "In our tests on 44 magnetic insulators of 3d metals, HSE06 missed the measured gap, mostly an edge of absorption, by 0.7 eV on average, and was usually too wide."}, "notes": ["HSE06 can open a false gap in a magnetic chalcogenide, pnictide or intermetallic compound of V, Cr, Fe, Co or Ni that is really a metal, or make a real gap far too wide: in one of our tests three times the measured one.", "Coordinates of k are in the reciprocal axes of the conventional cell.", "The remaining notes are on the crystal's structure and ground state.", "r²SCAN leaves the 4f electron of trivalent Ce at the Fermi level, which can make an insulator a metal. A partly filled 4f shell has several states in r²SCAN, and a calculation can end in one that is up to 0.1 eV per atom above the lowest.", "Without a U, r²SCAN can turn an insulating sulfide or selenide with moments into a metal, as r²SCAN did GaV₄S₈ in our tests, though most such metals had no gap in HSE06 either.", "r²SCAN can give a metal moments that are too large, or that the real one lacks, and can choose the wrong order."], "caution": "The crystal's structure or ground state is in some doubt; see the notes after the results.", "structure": {"cell": {"a": 6.776, "b": 11.731, "c": 7.274, "beta": 108.31}, "sites": [["Na", "2a", 0, 0, 0], ["Na", "4g", 0, 0.3396, 0], ["Ce", "2d", 0, 0.5, 0.5], ["V", "4h", 0, 0.1674, 0.5], ["Se", "4i", 0.2128, 0, 0.7158], ["Se", "8j", 0.2469, 0.1793, 0.2827]], "relaxed_in": "r²SCAN", "starting_structure": "a calculated one from the Alexandria database"}, "values": {"band_gap_eV": 1.57, "gap_type": "direct", "valence_top_at": "Γ", "conduction_bottom_at": "Γ", "least_direct_gap_eV": 1.57}, "ground_state": {"method": "r²SCAN", "program": "dft", "energy_above_hull_meV_per_atom": 20, "band_gap_eV": 0.0, "magnetic_order": "ferromagnetic", "kind_of_order_is_decided_in_this_method": false}, "notes_on_the_results": {"notes": ["Both edges belong to the majority spin.", "The conduction bands are as low at the zone-boundary point k = (0, 0, 0.5), to within 0.01 eV.", "The structure was relaxed as a metal's, since r²SCAN leaves it no gap.", "The remaining notes are on the crystal's structure and ground state.", "The magnetic order is undecided, since the lowest states are too close to rank with confidence."]}, "run_times": {"this_property": ["HSE06 single point with band energies (12 atoms, 63 k-points, bands at 8 k-points, spin-polarised): 56 min on 16 vCPUs (Intel Xeon)."]}}